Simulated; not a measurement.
{"formula": "TiBr2", "space_group": "P6_3mc", "property": "magnetic ordering temperature, exchange couplings and magnons", "method": {"name": "r²SCAN+U+rVV10 (U = 1.4 eV on Ti) fit to collinear orders' energies, with a classical Monte Carlo", "program": "The DFT code and UppASD 6.0.2", "known_error": "On oxides and fluorides with a U it was mostly too low, and came within a quarter of the measured ordering temperature for 7 of 9 in our first test but only 1 of 11 in a second, where it gave 0.1 to 2 times the measured one, and it was far too high for a ferromagnetic iodide."}, "notes": ["These values belong to the calculated collinear order, which may well not be the real one, and another order would have others.", "The couplings are from the energies of collinear orders, with the relaxed crystal held. 25 runs were made, in cells of up to 36 atoms. The k-meshes have 32 to 135 points.", "The Curie–Weiss temperature is much rougher than an ordering temperature, and can have the wrong sign where couplings compete.", "A coupling's neighbours are the number of such pairs that an atom of its first site has, on average.", "With the same couplings, quantum spins S would have mean-field and Curie–Weiss temperatures (S + 1)/S times as large as these classical ones.", "With a U the couplings and magnons may still be too strong. Classical spins order too low, which can hide that in the temperature.", "The remaining notes are on the crystal's structure and ground state.", "In our tests on five chlorides and bromides, the gap in r²SCAN with a U was up to 1.5 eV too narrow.", "r²SCAN+U+rVV10 can choose the wrong magnetic order, or give one to a crystal that really has none."], "caution": "Some of these results are doubtful; see the notes after them.", "values": {"neel_temperature_K": 21, "mean_field_temperature_K": 49, "curie_weiss_temperature_K": -114, "model_keeps_the_order": null, "magnon_bandwidth_meV": null, "mean_spins_with_what_they_induce_μB": {"Ti": 2.0}, "chief_couplings": [{"pair": "Ti–Ti", "distance_Å": 3.89, "neighbours": 4, "spins": "opposed", "J_meV": -4.57}, {"pair": "Ti–Ti", "distance_Å": 3.89, "neighbours": 2, "spins": "parallel", "J_meV": -4.13}, {"pair": "Ti–Ti", "distance_Å": 6.63, "neighbours": 2, "spins": "opposed", "J_meV": 0.02}, {"pair": "Ti–Ti", "distance_Å": 6.63, "neighbours": 4, "spins": "parallel", "J_meV": 0.01}, {"pair": "Ti–Ti", "distance_Å": 6.73, "neighbours": 2, "spins": "parallel", "J_meV": -0.6}, {"pair": "Ti–Ti", "distance_Å": 6.75, "neighbours": 4, "spins": "opposed", "J_meV": -0.72}, {"pair": "Ti–Ti", "distance_Å": 7.69, "neighbours": 4, "spins": "opposed", "J_meV": 0.01}, {"pair": "Ti–Ti", "distance_Å": 7.69, "neighbours": 2, "spins": "opposed", "J_meV": 0.0}, {"pair": "Ti–Ti", "distance_Å": 7.78, "neighbours": 4, "spins": "parallel", "J_meV": 0.16}, {"pair": "Ti–Ti", "distance_Å": 7.8, "neighbours": 2, "spins": "parallel", "J_meV": 0.23}]}, "measured": ["Measured on TiBr2 (phase not stated): Curie-Weiss temperature -1110 K (90 to 300 K)."], "structure": {"cell": {"a": 3.893, "c": 12.475}, "sites": [["Ti", "2b", "1/3", "2/3", 0], ["Br", "2a", 0, 0, 0.1218], ["Br", "2b", "1/3", "2/3", 0.3783]], "relaxed_in": "r²SCAN+U+rVV10 (U = 1.4 eV on Ti)", "starting_structure": "a calculated one from the Open Quantum Materials Database"}, "ground_state": {"method": "r²SCAN+U+rVV10", "program": "dft", "energy_above_hull_meV_per_atom": 0, "magnetic_order": "antiferromagnetic"}, "notes_on_the_results": {"notes": ["They are fitted to E = −Σ J e·e over pairs of unit vectors, so a positive J favours parallel spins. There are 10 couplings, out to 7.8 Å, which take in those of longer bonds. The fit misses the energies by 0.09 meV per spin, where those energies span 21 meV per spin.", "All of one atom's couplings add up to: Ti +12.7 meV. In such a sum each counts as positive where it favours this order. In the model, parallel spins lie 21 meV per spin above this order, with the structure held.", "Cooled in UppASD, the model ends in another collinear order, 0.02 meV per spin below this order. That gain is 0.3% of the cooled state's energy. In that state the Ti–Ti pairs at 6.63 Å that are parallel in this order have a mean cosine of −1.00, and the Ti–Ti pairs at 7.69 Å that are opposed in this order have a mean cosine of +1.00. The gain is under twice what the fit misses its own energies by, so it doesn't show which state is really lower.", "In a classical Monte Carlo (UppASD) the cooled state orders at 21 K, against 49 K in mean field. That state isn't the collinear order that was calculated, but is nearly level with it and has no net moment either, so its temperatures are taken for the crystal's. In one direction its order has next to no stiffness, since its layers or chains are hardly coupled or since couplings cancel, and a lone layer or chain of such spins never quite orders. So the Monte Carlo's figure is only an estimate: the temperature at which the order spreads across the finite sample that was simulated, or across one of its layers. Whether and where the real crystal orders would depend on its anisotropy and on quantum fluctuations, which are left out. Couplings that oppose this order cancel 43% of those that favour it. The Monte Carlo's figure is sensitive to errors in that share.", "The remaining notes are on the crystal's structure and ground state.", "The crystal's relaxation moved far from the starting structure.", "The crystal's relaxation began in space group Pmn2_1 with 12 atoms in the primitive cell, and ended within 0.03 Å of the higher symmetry of space group P6_3mc.", "The lowest calculated mixture of competing phases rests on the fitted energy of Ti, with which that metal's compounds are usually off by 0.1 eV for each of its atoms, and seldom by over 0.3. Alloys and other metal-rich compounds of Ti are left out in r²SCAN+U+rVV10, and one of them might lower the mixture."]}, "run_times": {"this_property": ["r²SCAN+U+rVV10 single point, 25 runs (spin-polarised): from 15 s (12 atoms, 135 k-points) to 3.6 min (36 atoms, 32 k-points) on 16 vCPUs (Intel Xeon), summing to 29 min.", "UppASD, classical Heisenberg Monte Carlo temperature scan with the model's ground state and spin waves (4 spins and 60 couplings per cell, supercells of some thousands of spins): 74 s on 16 vCPUs (AMD EPYC).", "Together these used 8.0 vCPU-hours."]}}